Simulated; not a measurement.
{"formula": "CaInF5", "space_group": "C2/c", "property": "point defect", "of": {"defect": "Mg on In's site"}, "method": {"name": "r²SCAN supercell at one k-point, searched from several starting structures in PBEsol, corrected for its size, and set against HSE06's band edges", "program": "VASP 6.6.1, with our DFT code for the band edges and the permittivity, and pydefect 0.10.1 for the correction", "known_error": "Twenty-four acceptors' levels were 0.26 eV from measured ones on average, and mostly too deep, and localised holes were up to 0.8 eV too deep; formation energies were 0.5 eV off for Schottky and Frenkel pairs, nearly all in halides, and a like calculation of neutral oxygen vacancies was 0.8 eV off."}, "notes": ["Charges from +1 to −1 were calculated, in a supercell of 70 atoms whose images lie 10.4 Å apart. There, at one mean-value k-point, away from Γ, VASP relaxed eleven defect structures with PBEsol, and then, with r²SCAN, the best at each charge that the defect held. A relaxation stops, often at its first step in the second functional, once it is predicted to gain under 4 meV more in the first or 8 meV in the second, and that gain is counted. One that runs out of steps may have up to 50 meV left. The size correction (after Kumagai and Oba) uses a static permittivity of 4.7 to 9.2 by axis.", "The remaining notes are on the crystal's structure and ground state.", "The gap of a halide in r²SCAN is typically 25 to 35% too narrow, by our tests."], "caution": "Some of these results are doubtful; see the notes after them.", "values": {"host_band_gap_eV": 7.37, "stable_charges": [0, -1], "further_charges_may_be_stable": true, "transition_levels": [{"charges": "0/-1", "above_valence_band_eV": 3.4, "below_conduction_band_eV": 3.97, "kind": "hole localised at the defect"}], "formation_energy_with_fermi_level_at_valence_band_top_eV": {"0": 0.26, "-1": 3.66}, "formation_energy_with_fermi_level_in_mid_gap_eV": -0.03, "growth_for_these_energies": {"favours_the_defect": "most", "chemical_potentials_from_elements_at_0_K_eV": {"Mg": -9.33, "In": -7.95}, "in_equilibrium_with": ["the phases into which the crystal would decompose, in its place", "F₂ gas at 1000 K and 1 bar", "solid InF₃ from the Materials Project", "solid MgF₂ from the Materials Project"]}, "unpaired_electrons": {"0": 1, "-1": 0}, "capture_of_a_carrier": {"charge_before": 0, "captures": "electron", "zero_phonon_line_eV": 3.97, "relaxation_energy_eV": 2.51, "mean_phonon_energy_meV": 52, "huang_rhys_factor": 48.6, "classical_barrier_to_nonradiative_capture_eV": 0.21, "emission_peak_if_radiative_eV": 1.46, "emission_width_at_300_K_eV": 0.97}}, "structure": {"cell": {"a": 9.325, "b": 6.735, "c": 7.945, "beta": 115.2}, "sites": [["Ca", "4e", 0, 0.4613, 0.25], ["In", "4a", 0, 0, 0], ["F", "4e", 0, 0.1044, 0.25], ["F", "8f", 0.0122, 0.3052, 0.9661], ["F", "8f", 0.2397, 0.025, 0.6255]], "relaxed_in": "r²SCAN", "starting_structure": "a calculated one, made by putting other elements into a structure from the Materials Project or the Crystallography Open Database and relaxing it with the learned potential PET-OMat"}, "ground_state": {"method": "r²SCAN", "program": "our DFT code", "energy_above_hull_meV_per_atom": 32, "magnetic_order": "none"}, "notes_on_the_results": {"notes": ["Aligned by the mean electrostatic potential, HSE06's valence-band top lies 1.06 eV below r²SCAN's, and its conduction-band bottom 0.37 eV above r²SCAN's, whose gap is 5.95 eV with the supercell's settings. Unless it is said below, a deep level stays put while those edges move, so its depth changes by that edge's shift.", "At the level (0/−1) the hole is localised on a pair of F that were 2.75 Å apart. Its energy is taken from the orbital that it empties, in the distorted cell with that orbital filled, since r²SCAN would spread it out, and moves with the valence-band top from r²SCAN to HSE06. It isn't known whether the defect can turn positive, since no starting structure put a second hole into the first one's distortion.", "At a charge of −1, it has 6 F at 1.93 to 2.03 Å, where In had 6 F at 2.03 to 2.11 Å. At a charge of 0 the defect has the localised hole. It is shared by two F, which close from 2.75 to 2.04 Å and hold 61% and 36% of its orbital.", "These energies put the crystal 32 meV per atom above its competing phases of other formulas, so it is taken as level with them, which narrows the chemical potentials' range or fixes them.", "At a charge of 0 the defect can capture an electron from the conduction-band bottom, which frees 3.97 eV. The atoms then move, by 4.4 amu^½ Å in mass-weighted distance, and give 2.51 eV to phonons, so the emission peaks at 1.46 eV. Of that relaxation, 0.62 eV is the correction for the cell's size, mostly for the ions' polarisation beyond it. The motion and its forces are only those within the cell. By the forces that set off that motion, the phonons' mean energy is 52 meV, and so the Huang–Rhys factor is 49. That makes the band 0.85 eV wide at half its height in the cold, and 0.97 eV at 300 K. The two states' parabolas cross 0.21 eV up, which is the classical barrier to capture without light. Any error in HSE06's gap passes into these energies. Stiff modes rule the phonons' mean energy, so the Huang–Rhys factor is a lower bound. The electron is taken from its band's edge, though by this method it first traps itself in this crystal, by 0.93 eV, which would lower the zero-phonon line by as much. In our tests in GaN, this method's emission peaks were 0.15 to 0.9 eV too low.", "By this method a hole also traps itself in the perfect crystal, by 1.83 eV, so no more than the rest of its depth binds it to the defect.", "With the Fermi level at the valence-band top, the formation energy is 1.53 eV at a charge of +1. By these runs that charge is never stable, and in a larger cell the defect may not keep it.", "F₂ is taken as no richer than at 1000 K and 1 bar, and all else is at 0 K. With the Fermi level less than 3.71 eV below the conduction-band bottom its energy is below zero, so it would form until it had pushed the Fermi level back.", "Only the nearest neighbours are listed, so longer bonds may be left out. HSE06 often makes so wide a gap too narrow, by a few tenths of an eV or, in the widest, by over 2 eV, so levels may lie further from one edge or both than is given, and one just inside the true gap may be missed. The edges' error also passes into the formation energies of charged states, and of those with a shallow or localised carrier.", "Another form of this crystal is 1 meV per atom lower, so this one may be unstable to a distortion that this supercell can't hold."]}, "run_times": {"this_property": ["Our DFT code, r²SCAN single point (14 atoms, 48 k-points): 11 s on 4 vCPUs (Intel Xeon).", "Our DFT code, HSE06 single point with band energies (14 atoms, 30 k-points, bands at 2 k-points): 34 s on 16 vCPUs (AMD EPYC).", "Our DFT code, r²SCAN single point with band energies (14 atoms, 98 k-points, bands at 4 k-points): 17 s on 4 vCPUs (Intel Xeon).", "Our DFT code, r²SCAN DFPT Γ-point phonons, permittivity and Born charges with their ground state (14 atoms, 48 k-points, further k-points of its own for the field's response): 26 s on 16 vCPUs (AMD EPYC).", "pydefect, finite-size charge corrections, 18 runs: 2 s each on 4 vCPUs (Intel Xeon), summing to 36 s.", "Its runs, timed or not, include those on the perfect crystal, and any on an element, but not those behind its hull of competing phases."]}}